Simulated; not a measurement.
{"formula": "Ba2CaBi2", "space_group": "Cmc2_1", "property": "self-trapping of a carrier as a small polaron", "of": {"carrier": "electron"}, "method": {"name": "r²SCAN+rVV10 supercell at one k-point, searched from several distortions in PBEsol, with the carrier's self-interaction avoided by taking its energy from an orbital of the distorted, neutral cell and its forces from a run with a twentieth of it", "program": "VASP 6.6.1, with our DFT code for the permittivities", "known_error": "In 34 cases in oxides and halides, of which only three were free holes, it agreed with measurement on whether a carrier traps itself."}, "notes": ["A starting distortion around a single atom was calculated for Ba and Ca, and for no other element.", "Only a few of the crystal's bonds and sites were distorted, so a trap elsewhere isn't ruled out.", "The values leave out spin–orbit coupling.", "The remaining notes are on the crystal's structure and ground state.", "Without spin–orbit coupling, the gap in r²SCAN+rVV10 of a compound of Pb, Bi or Po can be far wider than the real one, as it is in PbTe and Bi₂Te₃.", "With spin–orbit coupling a gap in r²SCAN+rVV10 is usually too narrow, so it needn't be nearer the real one than the gap without."], "values": {"trapping_energy_eV": 0.0}, "structure": {"cell": {"a": 5.169, "b": 19.292, "c": 8.694}, "sites": [["Ba", "4a", 0, 0.0361, 0], ["Ba", "4a", 0, 0.2018, 0.3338], ["Ca", "4a", 0, 0.404, 0.1521], ["Bi", "4a", 0, 0.1762, 0.7428], ["Bi", "4a", 0, 0.438, 0.7903]], "relaxed_in": "r²SCAN+rVV10", "starting_structure": "a calculated one from the Alexandria database"}, "ground_state": {"method": "r²SCAN+rVV10", "program": "our DFT code", "energy_above_hull_meV_per_atom": 1, "magnetic_order": "none"}, "notes_on_the_results": {"notes": ["The supercell has 50 atoms, and its images lie 13.2 Å apart. In that cell, at one mean-value k-point, away from Γ, VASP relaxed three starting distortions with PBEsol, in which none bound the electron, and then the likeliest of them with r²SCAN+rVV10. In r²SCAN+rVV10, at that k-point, the undistorted cell's lowest empty orbital is 62% on Ba, 21% on Bi and 17% on Ca, counting only what lies within spheres about the atoms, which would miss much of it if it is s-like.", "No self-trapped electron was found. From the likeliest starting structure it spread too far to count as localised in both functionals, even when the forces that it exerts on the atoms were artificially increased. So the trapping energy is given as 0. A large polaron, wider than the cell, isn't ruled out."]}, "run_times": {"this_property": ["Our DFT code, r²SCAN single point, 2 runs (10 atoms): 14 s (24 k-points) and 33 s (120 k-points) on 4 vCPUs (AMD EPYC).", "Our DFT code, r²SCAN single point with band energies, 2 runs (10 atoms, 24 k-points): 16 s (bands at 8 k-points) and 36 s (bands at 49 k-points) on 4 vCPUs (AMD EPYC).", "Our DFT code, r²SCAN DFPT Γ-point phonons, permittivity and Born charges with their ground state (10 atoms, 48 k-points, 324-point k-mesh for the density and further k-points of its own for the field's response): 2.6 min on 16 vCPUs (AMD EPYC)."]}}